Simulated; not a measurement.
{"material": "amorphous Si₆₇B₁₉Al₈Ca₆ oxide", "nominal_atomic_percent": {"Al": 2.85, "B": 6.77, "Ca": 2.14, "O": 64.35, "Si": 23.89}, "how_its_cells_were_made": "The learned potential PET-MAD-S 1.6 cooled 6 melts of about 100 atoms (starting temperature 4000 to 4400 K) at 110 to 120 K/ps, with its pressure corrected to DFT's, to 45% of their starting temperature, and then to 300 K in a few ps. VASP, in r²SCAN+rVV10 without spin, then relaxed each glass's atoms and volume at 0 K. Springs kept the hot anions from pairing. So fast a quench leaves more disorder than a real glass has, and the composition may really crystallise or unmix.", "caution": "Some of these results are doubtful; see the notes after them.", "cell": "Number 6 of 6. One cell's values scatter about the glass's.", "atoms_in_the_cell": {"Al": 3, "B": 7, "Ca": 2, "O": 65, "Si": 24}, "structure": {"method": "A learned potential's quench, last relaxed in r²SCAN+rVV10 by our DFT code.", "cubic_cell_side_angstrom": 10.883, "positions_angstrom": {"Al": [[5.19, 1.87, 8.01], [0.32, 1.96, 1.34], [4.99, 10.54, 3.22]], "B": [[7.31, 7.96, 5.14], [6.75, 3.56, 6.68], [9.78, 6.32, 3.96], [6.01, 7.06, 3.05], [3.36, 3.06, 1.59], [8.55, 4.15, 4.16], [9.07, 6.56, 1.49]], "Ca": [[0.14, 10.17, 2.82], [10.19, 4.48, 6.97]], "O": [[3.18, 2.56, 2.84], [4.17, 8.33, 0.34], [3.16, 10.71, 10.32], [1.4, 0.59, 6.49], [0.89, 8.79, 6.38], [10.14, 3.86, 9.59], [7.83, 0.69, 6.57], [9.29, 9.5, 7.09], [6.06, 6.69, 10.69], [10.76, 8.5, 1.22], [6.54, 7.28, 4.28], [1.14, 1.97, 9.48], [7.76, 9.26, 4.97], [6.85, 2.08, 8.65], [4.31, 8.98, 3.77], [5.9, 3.36, 1.83], [4.76, 0.98, 4.35], [3.79, 8.81, 8.68], [9.78, 8.95, 9.73], [3.42, 2.18, 0.54], [3.38, 9.74, 6.33], [7.89, 4.07, 6.64], [0.69, 6.09, 6.64], [6.15, 7.99, 2.09], [5.41, 5.86, 2.76], [8.72, 10.2, 1.06], [5.61, 8.49, 6.98], [3.25, 4.41, 1.32], [3.93, 10.8, 1.89], [2.12, 4.4, 9.78], [10.59, 7.27, 4.5], [6.61, 10.7, 2.55], [1.44, 0.59, 1.33], [2.08, 8.34, 2.29], [1.45, 3.24, 7.4], [8.09, 5.4, 9.6], [9.58, 5.05, 4.51], [10.01, 1.57, 0.11], [9.64, 5.49, 0.88], [8.18, 3.47, 0.51], [9.11, 6.72, 2.84], [7.66, 7.21, 6.26], [1.39, 6.2, 0.8], [7.6, 8.09, 8.66], [5.11, 0.15, 7.78], [1.86, 9.93, 4.3], [5.95, 4.03, 10.21], [0.14, 2.53, 5.39], [3.68, 2.48, 8.6], [6.04, 6.04, 8.18], [1.8, 8.46, 10.44], [6.45, 9.52, 0.09], [0.82, 3.59, 1.11], [9.66, 0.22, 4.84], [8.71, 2.8, 4.32], [6.74, 1.32, 0.39], [10.56, 1.56, 2.93], [5.01, 3.68, 4.23], [9.54, 1.76, 8.3], [8.49, 7.54, 0.73], [5.59, 3.04, 6.69], [2.88, 2.5, 5.37], [8.01, 10.66, 9.03], [7.43, 4.61, 3.6], [2.3, 7.38, 4.74]], "Si": [[4.02, 2.38, 4.22], [2.99, 0.61, 0.85], [9.37, 8.86, 0.41], [5.91, 4.37, 3.11], [8.6, 10.33, 5.86], [1.36, 7.79, 0.95], [8.69, 9.27, 8.58], [1.55, 2.18, 6.16], [8.02, 1.13, 8.16], [9.97, 1.8, 4.38], [1.86, 10.01, 5.96], [3.26, 9.11, 10.15], [6.67, 7.4, 7.53], [2.23, 3.04, 8.88], [5.76, 8.11, 0.54], [6.47, 5.51, 9.68], [0.93, 7.29, 5.67], [10.42, 2.21, 9.6], [1.86, 4.66, 0.51], [6.64, 2.96, 0.43], [2.78, 8.59, 3.76], [7.09, 10.72, 1.04], [9.04, 4.56, 10.59], [4.51, 9.6, 7.46]]}}, "density": {"method": "The volume that VASP's r²SCAN+rVV10 gave after the learned potential's quench.", "known_error": "It was 4% from the measured density (root mean square) in 45 oxide glasses and dense films.", "g_per_cm3": 2.51}, "thermal_conductivity": {"method": "Calculated by the harmonic theory of Allen and Feldman, in r²SCAN+rVV10 without spin, by our plane-wave PAW DFT code. That relaxed the cell's atoms again at its volume, to 0.003 eV/Å, and found its force constants by perturbation theory, at 500 eV and Γ. They were interpolated to 4×4×4 wavevectors, with the long-ranged forces of the Born charges. A mode's diffusivity sums its couplings to the others by the heat flux, and we gave that sum's delta function a Gaussian's standard deviation of 1.5 meV, which is four spacings of the lower half of the modes. The modes have Bose–Einstein statistics, and the structure is frozen at every temperature. Anharmonicity, the long free paths of sound waves, any electrons' heat and a film's interfaces are left out.", "known_error": "It usually reads low, and it failed its check on films. For about 55 bulk oxide glasses at room temperature, it gave a median 0.8 of the measured value, and 0.65 to 1.1 for eight in ten. About a quarter of those were measured as diffusivities, which we multiplied by our own heat capacities. For 19 oxide and nitride films the median was 0.8 too, but that range was 0.5 to 1.6, and it predicted the changes between one laboratory's films no better than assuming none. In–Zn and In–Ga–Zn oxides read 0.45 to 0.75, and no oxide of Hf or Zr could be checked. Other temperatures are nearly unchecked, and the cold values can be much lower still, as Si₃N₄'s was at 100 K.", "at_300_k_w_per_m_k": 0.944, "along_x_y_and_z_at_300_k_w_per_m_k": [0.873, 1.09, 0.869], "by_temperature_w_per_m_k": {"100 K": 0.453, "150 K": 0.64, "200 K": 0.773, "250 K": 0.87, "300 K": 0.944, "400 K": 1.04, "500 K": 1.11, "600 K": 1.15}}, "dielectric_response": {"method": "Perturbation theory in r²SCAN+rVV10 by our DFT code, on a shifted 2×2×2 mesh, with the ions' part from the harmonic modes at Γ. One soft mode can dominate that part in a cell.", "known_error": "These weren't themselves checked against measurements. In 356 oxide cells both constants were a median 2% above those of a method in VASP, whose static constant erred by about 25% against measured oxides. That one was 1.6 to 1.8 times too high for five of nine films with much La or Zr, and only 0.4 to 0.6 of the four highest measured constants, those of Nb₂O₅, SrTa₂O₆, LaLuO₃ and a bismuth borate.", "electronic_dielectric_constant": 2.39, "static_dielectric_constant": 4.93, "mean_born_charges_e": {"Al": 2.73, "B": 2.27, "Ca": 2.4, "O": -1.64, "Si": 3.24}}, "notes_on_the_results": {"caution": ["In this cell, as last relaxed in r²SCAN+rVV10 by our DFT code, boron has only two neighbours within 2 Å at 1 of 7 sites. The learned potential's fast quench often leaves such atoms, which a real glass needn't have. In r²SCAN+rVV10, cells with them typically have a harmonic mode at 1,800 to 2,100 cm⁻¹, which cells without them lack."]}, "run_times": ["r²SCAN+rVV10 relaxation, perturbation theory with a field and Allen–Feldman sums in our DFT code (101 atoms): 391 s on 16 vCPUs (AMD EPYC)."]}